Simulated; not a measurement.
{"formula": "K3Cu3As2", "space_group": "R-3m", "property": "band gap", "method": {"name": "HSE06, without phonons or spin–orbit coupling, but for the values that name the coupling", "program": "dft", "known_error": "In our tests on 80 compounds of Cu or Ag, HSE06 missed the measured gap by 0.35 eV on average, and was usually too narrow."}, "notes": ["Coordinates of k are in the reciprocal axes of the conventional cell."], "values": {"band_gap_eV": 2.05, "gap_type": "direct", "valence_top_at": "zone-boundary point k = (0, 0.5, 1)", "conduction_bottom_at": "zone-boundary point k = (0, 0.5, 1)", "least_direct_gap_eV": 2.05, "band_gap_with_spin_orbit_eV": 2.02}, "structure": {"cell": {"a": 5.749, "c": 20.505}, "sites": [["K", "3a", 0, 0, 0], ["K", "6c", 0, 0, 0.4105], ["Cu", "9d", 0.5, 0, 0.5], ["As", "6c", 0, 0, 0.2469]], "relaxed_in": "r²SCAN", "starting_structure": "a calculated one from the Materials Project"}, "ground_state": {"method": "r²SCAN", "program": "dft", "energy_above_hull_meV_per_atom": 0, "band_gap_eV": 1.45, "magnetic_order": "none"}, "notes_on_the_results": {"notes": ["The gap with spin–orbit coupling is HSE06's, less the 0.03 eV that the coupling takes from the gap in r²SCAN on this structure."]}, "run_times": {"this_property": ["HSE06 single point with band energies (8 atoms, 108 k-points, bands at 5 k-points): 31 s on 16 vCPUs (AMD EPYC).", "r²SCAN+SOC single point with band energies (8 atoms, 4×4×4 k-mesh, with a search for the band edges over many further k-points): 12 s on 16 vCPUs (AMD EPYC).", "Together these used 11 vCPU-minutes.", "Of these, the runs added for a study of the band edges with spin–orbit coupling (methods run: r²SCAN+SOC) used 3.2 vCPU-minutes.", "A calculation may also rest on runs that weren't added for it."]}}